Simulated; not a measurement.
{"formula": "CuInTiS3", "space_group": "P2_1/m", "property": "dielectric response", "method": {"name": "r²SCAN perturbation theory, at 0 K", "program": "dft", "known_error": "In our tests against measurements, in r²SCAN, electronic permittivities were typically 5% off (81 crystals)."}, "notes": ["The remaining notes are on the crystal's structure and ground state.", "r²SCAN puts Cu's and Ag's filled d levels too high, so such a compound's gap is typically 0.6 to 1.1 eV too narrow, and can close."], "caution": "Some of these results are doubtful; see the notes after them.", "structure": {"cell": {"a": 8.117, "b": 3.584, "c": 8.961, "beta": 111.57}, "sites": [["Cu", "2e", 0.0785, 0.25, 0.1064], ["In", "2e", 0.2408, 0.25, 0.7472], ["Ti", "2e", 0.6917, 0.25, 0.6632], ["S", "2e", 0.1154, 0.25, 0.3687], ["S", "2e", 0.5312, 0.25, 0.3618], ["S", "2e", 0.7705, 0.25, 0.9441]], "relaxed_in": "r²SCAN", "starting_structure": "a calculated one from the Alexandria database"}, "values": {"static_permittivity": null, "electronic_permittivity": null, "ionic_permittivity": null, "refractive_index": null, "principal_refractive_indices": null, "birefringence": null, "reflectance_below_the_gap": null, "electronic_polarisability_Å3_per_formula_unit": null, "static_permittivity_tensor": null, "electronic_permittivity_tensor": null, "born_charges_e": null, "infrared_active_frequencies_cm-1": null, "permittivity_that_each_adds": null, "other_optical_frequencies_cm-1": null, "highest_polar_longitudinal_frequency_cm-1": null}, "ground_state": {"method": "r²SCAN", "program": "dft", "energy_above_hull_meV_per_atom": 89, "magnetic_order": "none"}, "notes_on_the_results": {"notes": ["The numbers that follow are only as calculated, and are too unsure to count as results. In r²SCAN the least direct gap is only 0.28 eV, under our limit of 0.3 eV, below which the response to a field may not be converged.", "Electronic permittivity ε∞, with the ions held: 16.17 along b, and from 14.21 to 15.56 in the plane of a and c, with a mean of 15.32. Well below the gap and above the vibrations, the mean gives a refractive index of 3.913, and the birefringence is 0.252. The least direct gap is only 0.28 eV in r²SCAN, whose gaps are usually too narrow, so the electronic permittivity and the figures that grow with it may be too large. In our tests r²SCAN's ε∞ was 7% above measurement in GaAs, but 29% in Cu₂O, whose band edge has d states.", "Born charges in e, as means over directions: Cu +0.19 (principal values 0.00, +0.18 and +0.38), In +2.71 (principal values +1.85, +2.34 and +3.94), Ti +5.42 (principal values +2.91, +6.16 and +7.20), S1 −2.84 (principal values −3.76, −3.11 and −1.64), S2 −3.41 (principal values −4.53, −3.48 and −2.23), S3 −2.08 (principal values −3.98, −1.25 and −1.00).", "Static permittivity, with the ions free and the cell held: 83.3 along b, and from 37.5 to 43.7 in the plane of a and c, with a mean of 54.8. Of the 39.5 that the ions add to the mean permittivity, 11.4 comes from the vibration at 159 cm⁻¹ (kinetic energy 57% Ti and 43% S), 10.8 from that at 30 cm⁻¹ (64% In, 16% S and 11% Cu) and 6.67 from that at 62 cm⁻¹ (53% In, 29% Cu and 18% S). The polar vibrations' mean frequency, weighted by what each adds and taken over inverse squares, is 48 cm⁻¹.", "Optical vibrations at Γ, without the longitudinal shift, run from 24 to 346 cm⁻¹, and number 33. The lowest optical vibration's kinetic energy is 99% In, and the highest one's 48% S and 48% Ti. With the field that a long polar wave brings, the highest frequency in any direction is 376 cm⁻¹."]}, "run_times": {"this_property": ["r²SCAN DFPT Γ-point phonons, permittivity and Born charges with their ground state (12 atoms, 168 k-points, 608-point k-mesh for the density and further k-points of its own for the field's response): 3.3 min on 16 vCPUs (Intel Xeon).", "r²SCAN DFPT Γ-point phonons with their ground state (12 atoms, 630 k-points): 2.4 min on 16 vCPUs (AMD EPYC).", "Together these used 91 vCPU-minutes."]}}